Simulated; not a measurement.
{"film": "amorphous Ga–Zn oxide (Ga:Zn = 1:2)", "defect": "an oxygen vacancy", "method": "Plane-wave PAW DFT in VASP 6.6.1, with the potentials In_d, Ga_d_GW, Zn, O and H, at 450 eV, in a periodic amorphous cell of about 72 metal atoms, made self-consistent at the one k-point (¼, ¼, ¼). Each run begins with a rough one in PBEsol, which in a charged cell gives a BRMIX warning, as it starts from neutral atoms. Every run is a single point at a structure that r²SCAN relaxed in our DFT code, in a cell that a learned potential had quenched. A defect's structure is a minimum from a search about one site. It needn't be the lowest there, nor its charge the stable one. The cell has one defect for about 100 O, and a uniform background cancels any charge. Its O are matched to the perfect film's by the least movement, which also names any vacant site, and a distance from the defect is from the nearest of that site and its H. r²SCAN and LAK are meta-GGAs, and HSE06 is a screened hybrid. A shift is a core electron's binding energy, as XPS sees it, less its element's mean in the perfect cell. An initial-state shift has no hole, and is that of the depth of r²SCAN's 1s level, for the metals too. A shift with the hole comes from the cost in total energy of taking an electron from one atom's O 1s, In 3d, Ga 2p or Zn 2p shell and out of the cell, while the valence electrons relax, without spin, and the atoms and the other core electrons are held. That cost less the 1s level's depth is set against its mean over eight O, or two atoms of that metal, drawn at random from the perfect cell, and the difference is added to the initial-state shift. A defect's cell is aligned with the perfect one on the levels of the half of the atoms that lie furthest from the defect. The atoms described are any hydroxyl's O, the nearest metal to any H on metal and, where electrons are trapped, the nearby metal or pair of metals whose spheres gain most s electrons in r²SCAN. Beside an H, those must also match the metals that hold the electrons in our DFT code. If that leaves no O or no metal, the most changed one is added, which is that within 4 Å whose 1s level the defect moves most, up or down. In, Ga and Zn count as bonded to O within 2.65, 2.35 and 2.5 Å, and to H within 2.45, 2.2 and 2.25, and H to O within 1.3. Sites with no such form, which can be most of them, give no value. Two sites that lead to one form count once, and a quantity is over those that have it in all its methods.", "film's_making": "The film is modelled by 7 cubic, periodic and stoichiometric cells of 156 atoms, with no surface and no hydrogen of their own. A learned potential cooled each from a melt, at 30 K/ps from 1,900 to 700 K, at no pressure. Most compositions were cooled more slowly, but those like this one then tend to crystallise. 1 more of this film's cells was dropped for beginning to crystallise. r²SCAN relaxed the cells to zero pressure, though a cube keeps a shear stress of about 1 GPa, and aged them: it put a vacancy (neutral, and +2) or a proton at each O, or a hydride beside each metal atom, relaxed, undid that and relaxed again, and kept any form that was over 0.04 eV lower with no O–O or metal–metal bond. A wider search can still find lower ones. A sputtered or ALD film isn't made so, and its structure may differ.", "known_errors": "An initial-state shift can have the wrong sign beside a defect: in our first 450 or so defects, r²SCAN's hole added 0.4 to 1.0 eV at a hydroxyl, and took 0.3 to 1.0 eV from a metal with trapped electrons, 0.2 ± 0.1 from a hydride's metal and 0.1 ± 0.2 from an O beside a vacancy. Beside a charged defect that was alone, with no free carriers, the shifts would be roughly 0.2 eV higher for each positive charge and lower for each negative one, which can be 100% of them, and that isn't added. The few drawn atoms leave the zero of the shifts with a hole unsure by about 0.04 eV, or 8% of a shift of 0.5 eV. In five defects' cells, a cutoff of 600 eV or four k-points moved r²SCAN's shifts by at most 0.01 eV, or 2% of their mean size. Between gases, such shifts were within about 5% of those of PySCF with all electrons, though each metal had only two or three gases. No larger cell was tried, and no second code has repeated a film.", "lab_check": "Against hydroxyls' measured O 1s shifts in eight crystalline hydroxides and oxyhydroxides, r²SCAN's were 14% (0.16 eV) off on average, mostly too small, which passes our bar of 25%. LAK's and HSE06's were 12% off. In amorphous InGaZnO₄, ZnGa₂O₄ and ZnAl₂O₄, seven separations of O 1s from a metal's line, less the same in that metal's own oxide, were 92% (0.23 eV) off in r²SCAN, which misses that bar, though the sources themselves scatter by 0.1 to 0.3 eV. The shifts of metal–metal bonds in GaSe and InSe had the right sign and were 33% too small, but are too few for a test. No shift at a vacancy or a hydride was checked.", "summary_of": "XPS shifts", "density_g/cm³": 5.14, "cells": 7, "the Ga 2p shift of a metal with a share of the trapped electrons at charge 0, with the hole, in eV": {"values": 27, "how_many_of_those_are_of_a_form_that": {"leaves a lasting rearrangement of the film": 8}, "mean": {"r²SCAN": -0.36, "LAK": -0.36, "HSE06": -0.39}, "standard_deviation": {"r²SCAN": 0.28, "LAK": 0.29, "HSE06": 0.31}, "most": {"r²SCAN": 0.07, "LAK": 0.09, "HSE06": 0.05}, "mean_by_the_atom's_neighbours,_or_for_a_hydroxyl's_H_by_its_O's": {"3 O (24 values)": {"r²SCAN": -0.4, "LAK": -0.41, "HSE06": -0.43}, "4 O (3 values)": {"r²SCAN": -0.05, "LAK": -0.01, "HSE06": -0.05}}}, "the Ga 2p shift of the most changed metal within 4 Å at charge +2, with the hole, in eV": {"values": 6, "how_many_of_those_are_of_a_form_that": {"leaves a lasting rearrangement of the film": 3, "lies over another that a wider search found at its site": 3}, "mean": {"r²SCAN": 0.4, "LAK": 0.39, "HSE06": 0.47}, "standard_deviation": {"r²SCAN": 0.47, "LAK": 0.45, "HSE06": 0.52}, "least": {"r²SCAN": -0.33, "LAK": -0.33, "HSE06": -0.35}, "most": {"r²SCAN": 0.95, "LAK": 0.9, "HSE06": 1.07}, "mean_by_the_atom's_neighbours,_or_for_a_hydroxyl's_H_by_its_O's": {"3 O (3 values)": {"r²SCAN": 0.77, "LAK": 0.74, "HSE06": 0.88}, "4 O (3 values)": {"r²SCAN": 0.02, "LAK": 0.04, "HSE06": 0.05}}}, "the O 1s shift of the most changed O within 4 Å at charge +2, with the hole, in eV": {"values": 31, "how_many_of_those_are_of_a_form_that": {"lies over another that a wider search found at its site": 6, "leaves a lasting rearrangement of the film": 18}, "mean": {"r²SCAN": 0.33, "LAK": 0.34, "HSE06": 0.35}, "standard_deviation": {"HSE06": 0.56}, "least": {"r²SCAN": -0.94, "LAK": -0.95, "HSE06": -1.02}, "most": {"r²SCAN": 1.25, "LAK": 1.28, "HSE06": 1.33}, "mean_by_the_atom's_neighbours,_or_for_a_hydroxyl's_H_by_its_O's": {"Ga2Zn (5 values)": {"r²SCAN": 0.58, "LAK": 0.61, "HSE06": 0.62}, "Ga2Zn2 (4 values)": {"r²SCAN": 0.65, "LAK": 0.66, "HSE06": 0.69}, "GaZn2 (6 values)": {"r²SCAN": 0.14, "LAK": 0.15, "HSE06": 0.16}, "GaZn3 (10 values)": {"r²SCAN": 0.29, "LAK": 0.28, "HSE06": 0.3}}}, "the O 1s shift of the most changed O within 4 Å at charge 0, with the hole, in eV": {"values": 28, "how_many_of_those_are_of_a_form_that": {"leaves a lasting rearrangement of the film": 7}, "mean": {"r²SCAN": -0.22, "LAK": -0.23, "HSE06": -0.24}, "standard_deviation": {"r²SCAN": 0.55, "LAK": 0.56, "HSE06": 0.58}, "least": {"r²SCAN": -0.92, "LAK": -0.96, "HSE06": -0.97}, "most": {"HSE06": 1.14}, "mean_by_the_atom's_neighbours,_or_for_a_hydroxyl's_H_by_its_O's": {"Ga2Zn (6 values)": {"r²SCAN": 0.14, "LAK": 0.15, "HSE06": 0.15}, "GaZn2 (5 values)": {"r²SCAN": -0.43, "LAK": -0.44}, "GaZn3 (5 values)": {"r²SCAN": -0.23, "LAK": -0.25, "HSE06": -0.24}, "Zn4 (8 values)": {"LAK": -0.51, "HSE06": -0.54}}}, "the Zn 2p shift of a metal with a share of the trapped electrons at charge 0, with the hole, in eV": {"values": 24, "how_many_of_those_are_of_a_form_that": {"leaves a lasting rearrangement of the film": 6}, "mean": {"r²SCAN": 0.02, "LAK": 0.0, "HSE06": -0.04}, "standard_deviation": {"r²SCAN": 0.26, "LAK": 0.27, "HSE06": 0.27}, "most": {"r²SCAN": 0.54, "LAK": 0.59, "HSE06": 0.51}, "mean_by_the_atom's_neighbours,_or_for_a_hydroxyl's_H_by_its_O's": {"2 O (4 values)": {"r²SCAN": 0.21, "LAK": 0.18, "HSE06": 0.15}, "3 O (19 values)": {"r²SCAN": -0.03, "LAK": -0.06, "HSE06": -0.1}}}, "the Zn 2p shift of the most changed metal within 4 Å at charge +2, with the hole, in eV": {"values": 25, "how_many_of_those_are_of_a_form_that": {"lies over another that a wider search found at its site": 3, "leaves a lasting rearrangement of the film": 15}, "mean": {"r²SCAN": 0.51, "LAK": 0.51, "HSE06": 0.54}, "least": {"r²SCAN": -1.01, "LAK": -1.04, "HSE06": -1.05}, "most": {"HSE06": 1.13}, "mean_by_the_atom's_neighbours,_or_for_a_hydroxyl's_H_by_its_O's": {"3 O (14 values)": {"r²SCAN": 0.73, "LAK": 0.72, "HSE06": 0.77}, "4 O (11 values)": {"r²SCAN": 0.23, "LAK": 0.24, "HSE06": 0.25}}}, "the change from the perfect film in the mean initial-state shift of the O within 4 Å of the defect at charge +2, in eV": {"values": 31, "how_many_of_those_are_of_a_form_that": {"lies over another that a wider search found at its site": 6, "leaves a lasting rearrangement of the film": 18}, "mean": {"r²SCAN": 0.15}, "standard_deviation": {"r²SCAN": 0.17}, "least": {"r²SCAN": -0.22}, "most": {"r²SCAN": 0.52}}, "the change from the perfect film in the mean initial-state shift of the O within 4 Å of the defect at charge 0, in eV": {"values": 28, "how_many_of_those_are_of_a_form_that": {"leaves a lasting rearrangement of the film": 7}, "mean": {"r²SCAN": -0.05}, "standard_deviation": {"r²SCAN": 0.11}, "least": {"r²SCAN": -0.39}, "most": {"r²SCAN": 0.09}}, "the change from the perfect film in the number of the cell's O with an initial-state shift of over +0.8 eV at charge +2": {"values": 31, "how_many_of_those_are_of_a_form_that": {"lies over another that a wider search found at its site": 6, "leaves a lasting rearrangement of the film": 18}, "mean": {"r²SCAN": 0.9}, "standard_deviation": {"r²SCAN": 1.56}, "least": {"r²SCAN": -2.0}, "most": {"r²SCAN": 5.0}}, "the change from the perfect film in the number of the cell's O with an initial-state shift of over +0.8 eV at charge 0": {"values": 28, "how_many_of_those_are_of_a_form_that": {"leaves a lasting rearrangement of the film": 7}, "mean": {"r²SCAN": -0.36}, "standard_deviation": {"r²SCAN": 0.91}, "least": {"r²SCAN": -2.0}, "most": {"r²SCAN": 1.0}}}